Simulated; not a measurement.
{"formula": "Mn(NO3)2", "space_group": "Pa-3", "property": "relaxed structure and formation energy", "method": {"name": "r²SCAN+U (U = 1.7 eV on Mn)", "program": "dft", "known_error": "On oxides and halides with a U in our tests, it missed measured formation enthalpies by 0.03 eV per atom and volumes by 1% on average. Its competing phases and elements may have used any of our builds. Put on one zero, their energies agreed within 0.13 meV per atom in nine of ten, but about one magnetic run in fifty ended in another state."}, "notes": ["The hull is built from a list of measured and predicted phases of these elements, in the same method. Most of those were relaxed by a learned potential and then loosely by DFT, which in a few left the potential's cell as it was.", "The energies of the metals with a U, and of O₂, F₂ and Cl₂, each have a shift that is fitted to measured formation enthalpies.", "The formation energy is relative to Mn's fitted energy, N₂ molecules and O₂'s fitted energy.", "Our list of phases has no other structure of this formula, so none was compared.", "In our tests on oxides of divalent Mn or Ni, the gap in r²SCAN with a U was mostly too narrow, by up to 1.8 eV.", "r²SCAN+U can choose the wrong magnetic order, or give one to a crystal that really has none."], "caution": "Some of these results are doubtful; see the notes after them.", "values": {"formation_energy_eV_per_atom": -0.799, "energy_above_hull_meV_per_atom": 0, "band_gap_eV": 3.12, "gap_is_direct": false, "least_direct_gap_eV": 3.13, "density_g_per_cm3": 2.64, "volume_Å3_per_atom": 12.5, "magnetic_order": "antiferromagnetic", "kind_of_order_is_decided_in_this_method": true, "net_moment_μB_per_formula_unit": 0.0, "dimensions_of_bonding": 3, "is_polar": false, "nearest_neighbours_Å": {"N–O": 1.25, "Mn–O": 2.21}, "neighbours": {"Mn": "6 O at 2.21 Å [MnO₆ octahedron, angles 77 to 103°]", "N": "3 O at 1.25 Å", "O": "1 N at 1.25 Å and 1 Mn at 2.21 Å (N–O–Mn 127°)"}, "lowest_mixture_of_other_formulas": [{"formula": "N2O4", "space_group": "Im-3", "share_of_atoms": 0.667, "formation_energy_eV_per_atom": -0.275, "structure_is_from": "the Materials Project"}, {"formula": "MnO2", "space_group": "P4_2/mnm", "share_of_atoms": 0.333, "formation_energy_eV_per_atom": -1.836, "structure_is_from": "the Materials Project"}], "energy_above_that_mixture_meV_per_atom": -4}, "measured": ["Measured at an unlisted temperature: a = 7.527 Å (Tikhomirov et al., Zeitschrift für anorganische und allgemeine Chemie 628, 269, 2002; COD 1535454). The relaxed volume is 5.6% larger. In the measured cell, the relaxed fractional coordinates put every atom within 0.17 Å of its measured place.", "Measured on Mn(NO3)2 (phase not stated): density 2.2 g/cm³.", "Measured on Mn(NO3)2 (phase not stated): formation enthalpy -576.3 kJ/mol (298 K).", "Measured on Mn(NO3)2 (orthorhombic): formation enthalpy -576.3 kJ/mol.", "Measured on Mn(NO3)2 (phase not stated): formation enthalpy -576.26 kJ/mol (298 K).", "Measured: volume 11.85 Å³/atom (diffraction)."], "structure": {"cell": {"a": 7.664}, "sites": [["Mn", "4a", 0, 0, 0], ["N", "8c", 0.3268, 0.3268, 0.3268], ["O", "24d", 0.0534, 0.7168, 0.3172]], "relaxed_in": "r²SCAN+U (U = 1.7 eV on Mn)", "before_relaxation": {"source": "a measured one from the Crystallography Open Database", "space_group": "Pa-3", "cell": {"a": 7.527}, "sites": [["Mn", "4a", 0, 0, 0], ["N", "8c", 0.3361, 0.3361, 0.3361], ["O", "24d", 0.0403, 0.7341, 0.3206]]}}, "notes_on_the_results": {"notes": ["DFT reaches this structure both by itself and after a learned potential has taken the relaxation's first steps. No distortion of lower symmetry was looked for, except any that an order of spins or orbitals brings, so the crystal may be unstable against one.", "The lowest orders that were compared lie within 1 meV per magnetic atom of each other, so in this method the crystal would order only below about 10 K, if at all, unless other pairs of spins couple more strongly.", "Its volume ends 6% larger than in the measured structure from which it began, which is beyond the usual error.", "Through its 6 O, Mn shares corners with 6 N. Through its 3 O, N shares corners with 3 Mn.", "The relaxed crystal is itself among the listed phases, one from the Materials Project, and the Materials Project or the COD lists a sample in its space group.", "Occupations of the d shells' natural orbitals, out of 1 for each spin, with U = 1.7 eV on Mn: Mn, majority 1.00 × 2, 0.99 × 3 and minority 0.08 × 2, 0.01 × 3.", "The band gap is indirect, from X to M. The least direct gap lies at X."]}, "run_times": {"relaxation_and_ground_state": ["The learned potential PET-OMat, first guess at the structure, which DFT may not use (36 atoms): 9 s on 4 vCPUs (Intel Xeon).", "r²SCAN+U single point, 4 runs (36 atoms, spin-polarised): from 9 s (3×3×3 k-mesh, light settings) to 14 s (32 k-points, light settings) on 4 vCPUs (AMD EPYC), summing to 49 s.", "r²SCAN+U single point, 5 runs (spin-polarised): from 8 s (36 atoms, 3×3×3 k-mesh, light settings) to 27 s (36 atoms, 5×5×5 k-mesh) on 16 vCPUs (AMD EPYC), summing to 88 s.", "r²SCAN+U relaxation, 2 runs (36 atoms, 3×3×3 k-mesh, spin-polarised, 6 steps): 11 to 12 s each on 16 vCPUs (AMD EPYC).", "r²SCAN+U single point with band energies, 2 runs (36 atoms, 5×5×5 k-mesh, spin-polarised): 27 s (bands at 10 k-points) and 39 s (bands at 48 k-points) on 16 vCPUs (AMD EPYC).", "Together these used 51 vCPU-minutes."]}}